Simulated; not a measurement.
{"formula": "BiMnVO5", "space_group": "P-1", "property": "Raman spectrum", "method": {"name": "harmonic modes at Γ, from force constants by displacements in r²SCAN+U, and Raman tensors by perturbation theory in PBEsol, with Placzek's formula for a powder's areas at 532 nm and 300 K, off resonance", "program": "The DFT code, with our own scripts for the modes, their symmetries and their areas", "known_error": "In our tests on 11 magnets with a gap, ten of them with a U, half of 62 measured Raman lines were met within 1.2%, and nine in ten within 3.8%."}, "notes": ["Strongest means of largest area. Widths aren't calculated, and a narrow line may stand taller.", "At third order the DFT code takes a magnet only in a GGA without a U, whose gap is usually far too narrow, and the response may then be several times too large. So the lines' areas, the permittivity and any longitudinal frequency are unsettled, and nothing that rests on them counts as a value.", "Only a few kinds of bond are examined in naming a mode's motion, so it may also stretch others.", "Scattering by magnons is left out.", "The vibrations are calculated without spin–orbit coupling, which can shift them with such heavy atoms.", "The remaining notes are on the crystal's structure and ground state.", "In our tests on oxides, the gap in r²SCAN with a U missed measured ones by 0.5 eV on average, and was about as often too wide as too narrow.", "r²SCAN+U can choose the wrong magnetic order, or give one to a crystal that really has none."], "caution": "Some of these results are doubtful; see the notes after them.", "values": {"lines_allowed_by_symmetry": 24, "strongest_line_cm-1": null, "strongest_line_percent_of_area": null, "strongest_line_efficiency_1e-9_per_cm_per_sr": null, "total_efficiency_1e-9_per_cm_per_sr": null, "lines": [{"frequency_cm-1": 61, "symmetry": "Ag", "area_percent_of_strongest": null, "kinetic_energy_and_motion": "Bi 82%"}, {"frequency_cm-1": 86, "symmetry": "Ag", "area_percent_of_strongest": null, "kinetic_energy_and_motion": "Bi 94%"}, {"frequency_cm-1": 113, "symmetry": "Ag", "area_percent_of_strongest": null, "kinetic_energy_and_motion": "O 47%, V 36%; shifts VO₄ groups"}, {"frequency_cm-1": 119, "symmetry": "Ag", "area_percent_of_strongest": null, "kinetic_energy_and_motion": "O 32%, Bi 28%, Mn 27%"}, {"frequency_cm-1": 133, "symmetry": "Ag", "area_percent_of_strongest": null, "kinetic_energy_and_motion": "Mn 52%, O 23%"}, {"frequency_cm-1": 147, "symmetry": "Ag", "area_percent_of_strongest": null, "kinetic_energy_and_motion": "O 63%, V 19%"}, {"frequency_cm-1": 174, "symmetry": "Ag", "area_percent_of_strongest": null, "kinetic_energy_and_motion": "Bi 41%, O 34%, Mn 16%"}, {"frequency_cm-1": 184, "symmetry": "Ag", "area_percent_of_strongest": null, "kinetic_energy_and_motion": "Mn 47%, O 40%"}, {"frequency_cm-1": 204, "symmetry": "Ag", "area_percent_of_strongest": null, "kinetic_energy_and_motion": "Mn 41%, O 39%, V 16%"}, {"frequency_cm-1": 226, "symmetry": "Ag", "area_percent_of_strongest": null, "kinetic_energy_and_motion": "O 63%, Mn 24%"}, {"frequency_cm-1": 234, "symmetry": "Ag", "area_percent_of_strongest": null, "kinetic_energy_and_motion": "O 53%, Mn 28%"}, {"frequency_cm-1": 255, "symmetry": "Ag", "area_percent_of_strongest": null, "kinetic_energy_and_motion": "O 74%, Mn 18%; stretches Mn–O"}, {"frequency_cm-1": 307, "symmetry": "Ag", "area_percent_of_strongest": null, "kinetic_energy_and_motion": "O 85%; stretches Mn–O"}, {"frequency_cm-1": 337, "symmetry": "Ag", "area_percent_of_strongest": null, "kinetic_energy_and_motion": "O 98%; bends VO₄ groups"}, {"frequency_cm-1": 357, "symmetry": "Ag", "area_percent_of_strongest": null, "kinetic_energy_and_motion": "O 84%; bends VO₄ groups"}, {"frequency_cm-1": 379, "symmetry": "Ag", "area_percent_of_strongest": null, "kinetic_energy_and_motion": "O 89%; bends VO₄ groups"}, {"frequency_cm-1": 387, "symmetry": "Ag", "area_percent_of_strongest": null, "kinetic_energy_and_motion": "O 87%; bends VO₄ groups"}, {"frequency_cm-1": 415, "symmetry": "Ag", "area_percent_of_strongest": null, "kinetic_energy_and_motion": "O 93%; bends VO₄ groups"}, {"frequency_cm-1": 461, "symmetry": "Ag", "area_percent_of_strongest": null, "kinetic_energy_and_motion": "O 97%; stretches Bi–O"}, {"frequency_cm-1": 561, "symmetry": "Ag", "area_percent_of_strongest": null, "kinetic_energy_and_motion": "O 97%; stretches Bi–O and Mn–O"}, {"frequency_cm-1": 727, "symmetry": "Ag", "area_percent_of_strongest": null, "kinetic_energy_and_motion": "O 61%, V 39%; stretches V–O antisymmetrically"}, {"frequency_cm-1": 748, "symmetry": "Ag", "area_percent_of_strongest": null, "kinetic_energy_and_motion": "O 64%, V 35%; stretches V–O antisymmetrically"}, {"frequency_cm-1": 809, "symmetry": "Ag", "area_percent_of_strongest": null, "kinetic_energy_and_motion": "O 86%; stretches V–O"}, {"frequency_cm-1": 862, "symmetry": "Ag", "area_percent_of_strongest": null, "kinetic_energy_and_motion": "O 80%, V 20%; stretches V–O"}], "optical_modes_by_where_symmetry_allows_them": {"Raman": "24Ag", "infrared": "21Au"}, "mean_electronic_permittivity_in_PBEsol": null}, "structure": {"cell": {"a": 5.371, "b": 6.926, "c": 7.005, "alpha": 109.93, "beta": 107.81, "gamma": 96.54}, "sites": [["Bi", "2i", 0.0987, 0.2582, 0.0351], ["Mn", "2i", 0.3275, 0.868, 0.7252], ["V", "2i", 0.341, 0.3195, 0.6152], ["O", "2i", 0.0916, 0.2828, 0.3714], ["O", "2i", 0.2229, 0.1602, 0.7293], ["O", "2i", 0.2636, 0.9994, 0.0506], ["O", "2i", 0.3818, 0.7438, 0.4253], ["O", "2i", 0.4311, 0.5851, 0.7892]], "relaxed_in": "r²SCAN+U (U = 1.7 eV on Mn and 1 eV on V)", "starting_structure": "a calculated one from the Materials Project"}, "ground_state": {"method": "r²SCAN+U", "program": "dft", "energy_above_hull_meV_per_atom": 0, "magnetic_order": "antiferromagnetic"}, "notes_on_the_results": {"notes": ["By the unsettled areas, the line of largest area, at 561 cm⁻¹ and of symmetry Ag, has an efficiency of 4828 × 10⁻⁹ per cm and steradian, and 21% of the area of all the lines. Together, they have 23349 × 10⁻⁹ per cm and steradian.", "The line at 862 cm⁻¹ is 97% as strong as the strongest, so a small error could make them change places.", "In the vibration at 561 cm⁻¹, with the largest move of an atom taken as 0.1 Å, the first-order changes of length include 0.00 to +0.09 Å for Mn–O (2.11 to 2.30 Å long, and changing most at 2.14) and −0.07 to 0.00 Å for Bi–O (2.11 to 2.37 Å long, and changing most at 2.11).", "For the three strongest lines by the unsettled areas, the sites with at least 15% of the kinetic energy are: O3 (94%) in the Ag line at 561 cm⁻¹; O4 (73%) and V (20%) in the Ag line at 862 cm⁻¹; O1 (33%), O2 (32%) and O5 (20%) in the Ag line at 809 cm⁻¹. An element's sites are numbered in the structure's order.", "With a least direct gap of only 1.28 eV in PBEsol, the Raman strengths are rough, and in our test a gap of 1.2 eV gave ZnO the wrong strongest line. They grow fast as a gap narrows, so any error in the gap shows in them, and a laser of 2.33 eV that is near the real gap, or above it, gives other strengths, by resonance.", "A separate calculation of its harmonic spectrum, by frozen waves, found no imaginary mode at its own wavevectors."]}, "run_times": {"this_property": ["r²SCAN+U finite-difference Γ-point phonons with their ground state (32 atoms, 36 k-points, spin-polarised): 5.8 min on one H100 GPU.", "PBEsol single point, 2 runs (32 atoms, spin-polarised): 9 s (3×3×3 k-mesh) and 20 s (96 k-points) on 16 vCPUs (AMD EPYC).", "PBEsol DFPT Raman tensors and χ⁽²⁾ with their ground state (32 atoms, 3×3×3 k-mesh, 4×4×4 k-mesh for the field's response in a reduced basis, spin-polarised): 67 min on 32 vCPUs (AMD EPYC).", "PBEsol single point with band energies, 2 runs (32 atoms, 96 k-points, spin-polarised): 23 s (bands at 22 k-points) and 55 s (bands at 91 k-points) on 16 vCPUs (AMD EPYC).", "Together these used 36 vCPU-hours and 5.8 min of an H100."]}}